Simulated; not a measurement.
{"formula": "Mg2Co3MnS8", "space_group": "R-3m", "property": "band gap", "method": {"name": "HSE06, without phonons or spin–orbit coupling", "program": "dft", "known_error": "In our tests HSE06 and r²SCAN disagreed on which magnets are half-metals, as on Co₂MnSi and Co₂FeSi, and we have no test of one spin's gap against measurement."}, "notes": ["HSE06 exaggerates a metal's splitting of the spins, and can make a half-metal of one that really has no such gap, or no moments.", "The calculation keeps the crystal's symmetry, so it could miss a gap that needs orbitals or charges to order, or atoms to pair.", "The remaining notes are on the crystal's structure and ground state.", "Without a U, r²SCAN can turn an insulating sulfide or selenide with moments into a metal, as r²SCAN did GaV₄S₈ in our tests, though most such metals had no gap in HSE06 either.", "r²SCAN can give a metal moments that are too large, or that the real one lacks, and can choose the wrong order."], "structure": {"cell": {"a": 6.977, "c": 17.209}, "sites": [["Mg", "6c", 0, 0, 0.3757], ["Co", "9d", 0.5, 0, 0.5], ["Mn", "3a", 0, 0, 0], ["S", "6c", 0, 0, 0.2328], ["S", "18h", 0.1492, 0.8508, 0.0942]], "relaxed_in": "r²SCAN", "starting_structure": "a calculated one from the Materials Project"}, "values": {"band_gap_eV": 0.0, "gap_of_one_spin_eV": 1.96}, "ground_state": {"method": "r²SCAN", "program": "dft", "energy_above_hull_meV_per_atom": 99, "band_gap_eV": 0.0, "magnetic_order": "ferromagnetic"}, "notes_on_the_results": {"notes": ["It is a half-metal in HSE06: the minority spin has a gap of 1.96 eV, with the Fermi level about 1.3 eV above the gap's lower edge.", "In r²SCAN it isn't a half-metal."]}, "run_times": {"this_property": ["HSE06 single point with band energies, 2 runs (14 atoms, 4×4×4 k-mesh, bands at 3 k-points, spin-polarised): 65 to 69 s each on 16 vCPUs (AMD EPYC).", "PBEsol+U single point, 2 runs (14 atoms, 16 k-points, spin-polarised): 7 s each on 4 vCPUs (AMD EPYC).", "PBEsol+U search for the lowest filling of the orbitals (14 atoms, 16 k-points, spin-polarised, light settings): 31 s on 4 vCPUs (AMD EPYC).", "Together these used 39 vCPU-minutes."]}}